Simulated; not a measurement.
{"formula": "Pd7SnTe2", "space_group": "I4/mmm", "property": "relaxed structure and formation energy", "method": {"name": "r²SCAN", "program": "our DFT code", "known_error": "On compounds other than oxides and halides in our tests, it missed measured formation enthalpies by 0.06 eV per atom and volumes by 1.6% on average. Its competing phases and elements may have used any of our builds. Put on one zero, their energies agreed within 0.13 meV per atom in nine of ten, but about one magnetic run in fifty ended in another state."}, "notes": ["A learned potential took the relaxation's first steps, and DFT finished it. No distortion of lower symmetry was looked for, except any that an order of spins or orbitals brings, so the crystal may be unstable against one.", "The values with spin–orbit coupling rest on a further run, with no atom moved. All the others leave it out. In our tests on six compounds, our DFT code and VASP differed by 0.01 eV per atom on average in the coupling's effect on the formation energy.", "The hull is built from a list of measured and predicted phases of these elements, in the same method. Most of those were relaxed by a learned potential and then loosely by DFT, which in a few left the potential's cell as it was.", "In our tests the cohesive energies of 22 transition metals missed by 0.4 eV per atom on average, and a compound carries its elements' errors in proportion.", "The states at the Fermi level are averaged over about 0.1 eV.", "A label such as Pd1 counts that element's sites, in the structure's order.", "The formation energy is relative to fcc Pd (ferromagnetic in r²SCAN, unlike the real metal; the moments lower that metal by about 10 meV per Pd atom), grey Sn and trigonal Te.", "Our list of phases has no other structure of this formula, so none was compared."], "structure": {"cell": {"a": 4.204, "c": 20.814}, "sites": [["Pd", "2a", 0, 0, 0], ["Pd", "4d", 0, 0.5, 0.25], ["Pd", "8g", 0, 0.5, 0.0883], ["Sn", "2b", 0, 0, 0.5], ["Te", "4e", 0, 0, 0.1684]], "relaxed_in": "r²SCAN", "before_relaxation": {"source": "a calculated one from the Alexandria database", "space_group": "I4/mmm", "cell": {"a": 4.186, "c": 21.469}, "sites": [["Pd", "2a", 0, 0, 0], ["Pd", "4d", 0, 0.5, 0.25], ["Pd", "8g", 0, 0.5, 0.089], ["Sn", "2b", 0, 0, 0.5], ["Te", "4e", 0, 0, 0.1688]]}}, "values": {"formation_energy_eV_per_atom": -0.349, "energy_above_hull_meV_per_atom": 57, "cohesive_energy_eV_per_atom": 4.0, "band_gap_eV": 0.0, "states_at_fermi_level_per_eV_per_atom": 0.46, "unenhanced_sommerfeld_coefficient_mJ_per_K2_per_mol_of_atoms": 1.08, "density_g_per_cm3": 10.1, "volume_Å3_per_atom": 18.39, "magnetic_order": "none", "formation_energy_with_spin_orbit_eV_per_atom": -0.338, "band_gap_with_spin_orbit_eV": 0.0, "states_at_fermi_level_with_spin_orbit_per_eV_per_atom": 0.46, "dimensions_of_bonding": 3, "is_polar": false, "nearest_neighbours_Å": {"Pd–Te": 2.68, "Pd–Pd": 2.79, "Pd–Sn": 2.79}, "neighbours": {"Pd1": "8 Pd at 2.79 Å and 4 Sn at 2.97 Å [cuboctahedron]", "Pd2": "4 Te at 2.70 Å and 6 Pd (4 at 2.97 and 2 at 3.37 Å) [PdTe₄ tetrahedron, angles 102 to 113°]", "Pd3": "2 Te at 2.68 Å, 7 Pd (2 at 2.79, 4 at 2.97 and 1 at 3.37 Å) and 2 Sn at 2.79 Å", "Sn": "12 Pd (8 at 2.79 and 4 at 2.97 Å) [cuboctahedron]", "Te": "8 Pd (4 at 2.68 and 4 at 2.70 Å) [TePd₈ cube]"}, "lowest_mixture_of_other_formulas": [{"formula": "Pd3Te2", "space_group": "R32", "share_of_atoms": 0.429, "formation_energy_eV_per_atom": -0.398, "structure_is_from": "OQMD"}, {"formula": "Pd3Sn", "space_group": "Pm-3m", "share_of_atoms": 0.4, "formation_energy_eV_per_atom": -0.5, "structure_is_from": "the Materials Project"}, {"formula": "Pd5Te", "space_group": "C2/m", "share_of_atoms": 0.171, "formation_energy_eV_per_atom": -0.208, "structure_is_by_analogy": true}], "energy_above_that_mixture_meV_per_atom": 57}, "notes_on_the_results": {"notes": ["Through its 4 Te, Pd2 shares edges with 6 Pd, and corners with 16 Pd (Pd–Te–Pd 102 to 180°). Through its 2 Te, Pd3 shares an edge with 1 Pd, and corners with 12 Pd (Pd–Te–Pd 67 to 180°). That count leaves out Sn.", "No lower state came from starting with parallel spins."]}, "run_times": {"relaxation_and_ground_state": ["The learned potential PET-MAD, first guess at the structure, which DFT may not use (10 atoms): 11 s on 4 vCPUs (AMD EPYC).", "Our DFT code, r²SCAN single point, 5 runs (10 atoms): from 9 s (49 k-points, spin-polarised) to 18 s (576 k-points) on 4 vCPUs (AMD EPYC), summing to 70 s.", "Our DFT code, r²SCAN relaxation, 2 runs (10 atoms, 243 k-points): 7 s (2 steps) and 10 s (7 steps) on 16 vCPUs (AMD EPYC).", "Our DFT code, r²SCAN single point with band energies (10 atoms, 256 k-points, bands at 119 k-points): 10 s on 16 vCPUs (AMD EPYC).", "Our DFT code, r²SCAN single point with density of states (10 atoms, 147 k-points, 1,176-point k-mesh for the density of states): 26 s on 4 vCPUs (AMD EPYC).", "Our DFT code, r²SCAN+SOC single point with density of states (10 atoms, 147 k-points, 1,176-point k-mesh for the density of states): 29 s on 16 vCPUs (AMD EPYC).", "Together these used 22 vCPU-minutes."]}}